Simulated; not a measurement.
{"formula": "Sn2SeS", "space_group": "Pmn2_1", "property": "Seebeck coefficient against doping and temperature", "of": {"carriers": "electrons"}, "method": {"name": "Boltzmann equation at a constant relaxation time, on HSE06's bands with spin–orbit coupling, as our own script fitted them to its levels and r²SCAN's", "program": "The DFT code and BoltzTraP2 26.3.1", "known_error": "In our tests on 16 doped crystals with gaps under 1 eV in r²SCAN, it missed 66 measured coefficients by 20 μV/K in the median, and nine in ten by under 70. Our checks add no k-points between the lines that a note describes, so a value can occasionally be off by several times what they show, above all where many bands cross near an edge, as in a supercell."}, "notes": ["Each mass is that of one parabolic band with as many electrons and the same conductivity or Seebeck coefficient. Those are of the electrons alone, and count the undoped crystal's own among them.", "The values without an axis are for grains of all orientations side by side.", "While one sign of carrier conducts, the coefficient depends on how the relaxation time changes with energy, and not on its length. The second set of values has scattering in proportion to the density of states, which in doped crystals missed measurements by more, nearly always falling short, and sometimes had the wrong sign.", "Doping only moves the Fermi level in the static crystal's bands, which is crude at 10²¹ per cm³. Phonon drag and polarons are left out, and whether the crystal can be so doped or so heated isn't calculated."], "caution": "Some of these results are doubtful; see the notes after them.", "structure": {"cell": {"a": 4.038, "b": 11.342, "c": 4.524}, "sites": [["Sn", "2a", 0, 0.1278, 0], ["Sn", "2a", 0, 0.6364, 0.2549], ["Se", "2a", 0, 0.3952, 0.349], ["S", "2a", 0, 0.9019, 0.8756]], "relaxed_in": "r²SCAN+rVV10", "starting_structure": "a calculated one from the Open Quantum Materials Database"}, "values": {"net_doping_per_cm3": [1e+18, 1e+19, 1e+20, 1e+21], "seebeck_coefficient_microvolt_per_K": {"300 K": [-372, -184, -62, -39], "600 K": [-478, -285, -142, -75], "900 K": [-555, -374, -212, -105]}, "seebeck_coefficient_with_scattering_by_density_of_states_microvolt_per_K": {"300 K": [-325, -141, -20, -10], "600 K": [-408, -215, -50, -17], "900 K": [-460, -269, -92, -22]}, "seebeck_coefficient_by_axis_microvolt_per_K": {"a": {"300 K": [-369, -181, -55, -29], "600 K": [-464, -270, -116, -61], "900 K": [-515, -342, -174, -89]}, "b": {"300 K": [-384, -195, -77, -49], "600 K": [-514, -324, -195, -92], "900 K": [-634, -442, -275, -124]}, "c": {"300 K": [-371, -183, -62, -30], "600 K": [-473, -280, -132, -59], "900 K": [-541, -359, -192, -86]}}, "conductivity_over_relaxation_time_1e18_per_ohm_m_s": {"300 K": [0.12, 1.2, 10, 79], "600 K": [0.11, 1.1, 9.7, 77], "900 K": [0.1, 0.98, 9.1, 73]}, "conductivity_over_relaxation_time_by_axis_1e18_per_ohm_m_s": {"a": {"300 K": [0.16, 1.5, 12, 53], "600 K": [0.14, 1.3, 11, 52], "900 K": [0.11, 1.1, 9.2, 50]}, "b": {"300 K": [0.061, 0.62, 6.4, 120], "600 K": [0.066, 0.66, 7.3, 110], "900 K": [0.077, 0.77, 8.4, 110]}, "c": {"300 K": [0.14, 1.4, 12, 69], "600 K": [0.13, 1.2, 11, 66], "900 K": [0.11, 1.1, 9.7, 62]}}, "undoped_seebeck_coefficient_microvolt_per_K": {"600 K": -221, "900 K": -178}, "undoped_seebeck_coefficient_with_scattering_by_density_of_states_microvolt_per_K": {"600 K": -661, "900 K": -413}, "undoped_seebeck_coefficient_by_axis_microvolt_per_K": {"a": {"600 K": -5, "900 K": 39}, "b": {"600 K": -976, "900 K": -741}, "c": {"600 K": -246, "900 K": -197}}, "undoped_conductivity_over_relaxation_time_1e18_per_ohm_m_s": {"600 K": 0.00041, "900 K": 0.019}, "undoped_conductivity_over_relaxation_time_by_axis_1e18_per_ohm_m_s": {"a": {"600 K": 0.00061, "900 K": 0.027}, "b": {"600 K": 0.00016, "900 K": 0.0096}, "c": {"600 K": 0.00047, "900 K": 0.02}}, "undoped_carriers_of_each_sign_per_cm3": {"600 K": 2400000000000000.0, "900 K": 1.2e+17}, "fermi_level_above_the_conduction_band_bottom_eV": {"300 K": [-0.04, 0.03, 0.18, 0.45], "600 K": [-0.15, -0.02, 0.16, 0.44], "900 K": [-0.29, -0.11, 0.11, 0.42]}, "conductivity_mass_in_electron_masses": {"300 K": [0.24, 0.24, 0.28, 0.35], "600 K": [0.26, 0.26, 0.29, 0.37], "900 K": [0.29, 0.29, 0.31, 0.39]}, "seebeck_mass_in_electron_masses": {"300 K": [0.39, 0.39, 0.46, 1.3], "600 K": [0.44, 0.45, 0.61, 1.3], "900 K": [0.6, 0.61, 0.76, 1.3]}, "highest_power_factor_over_relaxation_time_1e10_W_per_m_K2_s": {"300 K": 14, "600 K": 44, "900 K": 81}, "doping_at_that_power_factor_per_cm3": {"300 K": 5e+20, "600 K": 7e+20, "900 K": 9e+20}, "seebeck_coefficient_at_that_power_factor_microvolt_per_K": {"300 K": -56, "600 K": -87, "900 K": -111}, "with_a_coefficient_of_at_least_100_microvolt_per_K": {"highest_power_factor_over_relaxation_time_1e10_W_per_m_K2_s": {"300 K": 4.2, "600 K": 43}, "doping_at_that_power_factor_per_cm3": {"300 K": 2e+19, "600 K": 5e+20}, "seebeck_coefficient_at_that_power_factor_microvolt_per_K": {"300 K": -136, "600 K": -101}}, "gap_of_these_bands_eV": 1.01}, "ground_state": {"method": "r²SCAN+rVV10", "program": "dft", "energy_above_hull_meV_per_atom": 5, "magnetic_order": "none"}, "notes_on_the_results": {"notes": ["The bands are r²SCAN's, corrected by a fit to HSE06's own levels at 46 k-points. Near the edges the fit misses a point that is left out of it by about 3 meV, on average.", "The bands have a gap of 1.01 eV, against a gap of 0.86 eV in r²SCAN with spin–orbit coupling.", "Within 0.3 eV of their bottom, the conduction bands have minima at a point near k = (0.33, 0, 0) (2 valleys), at a point near k = (0.5, 0, 0.14) (2 valleys, in one spin–orbit branch, 0.25 eV higher), at a point near k = (0.5, 0, 0.15) (2 valleys, in one spin–orbit branch, 0.27 eV higher) and at Γ (one valley, 0.29 eV higher). Here k is in the reciprocal axes of the conventional cell. Valleys with a barrier of under 15 meV between them count as one. Where the coupling parts the spins, a valley that is named for a point may lie beside it. Where two bands cross, the interpolation can make the crossing look like a valley.", "The sums count the calculated bands' states within 1.2 eV of the band edges, with BoltzTraP2's limit on the Fermi function's argument (fd._FD_XMAX) set to 60. For the second set, our script finds the mean squared velocity at each energy in bins of 0.005 meV, on up to eight randomly shifted k-meshes.", "BoltzTraP2 interpolated the bands from 1,107 k-points that symmetry leaves distinct, and misses further points near the edges by about 5 meV. The crystal's lattice planes lie up to 11.3 Å apart, so each k-point near a band edge was put on a line of 12 across the zone, at right angles to those planes. As a check, the sums were repeated with lines of half as many, and with a Fourier series that is smoother from one line to the next, each time with other random shifts. That changes the given tables of Seebeck coefficients and conductivities by 2% or less, with a coefficient's size taken as at least 86 μV/K and at most 500.", "The undoped crystal's own electrons and holes change the coefficient by 10 μV/K or more up to 10¹⁸ per cm³ at 900 K, and the second set's often at heavier doping and lower temperature too. Those values hang on the gap, and on giving electrons and holes the same relaxation time.", "The undoped values hang on the gap, and the coefficient above all on the assumption that electrons and holes have the same relaxation time. At 600 K they hold only for a perfect crystal, since a real one's defects can outnumber so few carriers. At 300 K so few carriers cross the gap that they aren't given.", "The highest power factor is sought among the dopings of 10¹⁷ to 10²¹ per cm³ that give the coefficient the carriers' own sign, and leave the Fermi level within 0.5 eV of the gap. At 300 and 600 K its coefficient is under 100 μV/K in size, so the carriers' own conduction of heat would leave a poor thermoelectric.", "The remaining notes are on the crystal's structure and ground state.", "At its size, the gap in r²SCAN+rVV10 is typically 20 to 40% too narrow, by our tests, and can be under half the real one."]}, "run_times": {"this_property": ["r²SCAN single point, 2 runs (8 atoms): 11 s (50 k-points) and 19 s (192 k-points) on 4 vCPUs (AMD EPYC).", "r²SCAN single point with band energies, 4 runs (8 atoms, 50 k-points): from 8 s (bands at 41 k-points) to 15 s (bands at 30 k-points) on 4 vCPUs (AMD EPYC), summing to 50 s.", "r²SCAN+SOC single point with band energies, 7 runs (8 atoms, 50 k-points): from 12 s (bands at 11 k-points) to 2.1 min (bands at 127 k-points) on 16 vCPUs (Intel Xeon), summing to 6.0 min.", "r²SCAN+SOC single point with band energies, 2 runs (8 atoms, 50 k-points): 39 s (bands at 5 k-points) and 40 s (bands at 8 k-points) on 4 vCPUs (Intel Xeon).", "Gaussian-process model of a hybrid's correction to the bands, 3 runs: 2 s each on 4 vCPUs (AMD EPYC), summing to 6 s.", "HSE06+SOC single point with band energies, 2 runs (8 atoms, 18 k-points, light settings): 2.4 min (bands at 17 k-points) and 3.6 min (bands at 21 k-points) on 16 vCPUs (Intel Xeon).", "r²SCAN+SOC single point with band energies, 5 runs (8 atoms, 50 k-points): from 78 s (bands at 127 k-points) to 92 s (bands at 128 k-points) on 16 vCPUs (Intel Xeon), summing to 7.2 min.", "BoltzTraP2, band interpolation and Boltzmann transport, 3 runs (8 atoms, 16 bands): from 38 s to 78 s (both of those: 1,107 irreducible k-points) on 4 vCPUs (AMD EPYC), summing to 2.9 min.", "BoltzTraP2, band interpolation and search for valleys (8 atoms, 16 bands, 474 irreducible k-points): 21 s on 4 vCPUs (AMD EPYC).", "Together these used 5.5 vCPU-hours."]}}